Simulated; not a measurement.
{"film": "amorphous In–Ga–Zn oxide (In:Ga:Zn = 2:1:1)", "defect": "one added H", "method": "Plane-wave PAW DFT in VASP 6.6.1, with the potentials In_d, Ga_d_GW, Zn, O and H, at 450 eV, in a periodic amorphous cell of about 72 metal atoms, made self-consistent at the one k-point (¼, ¼, ¼). Each run begins with a rough one in PBEsol, which in a charged cell gives a BRMIX warning, as it starts from neutral atoms. Every run is a single point at a structure that r²SCAN relaxed in our DFT code, in a cell that a learned potential had quenched. A defect's structure is a minimum from a search about one site. It needn't be the lowest there, nor its charge the stable one. The cell has one defect for about 100 O, and a uniform background cancels any charge. Its O are matched to the perfect film's by the least movement, which also names any vacant site, and a distance from the defect is from the nearest of that site and its H. r²SCAN and LAK are meta-GGAs, and HSE06 is a screened hybrid. A shift is a core electron's binding energy, as XPS sees it, less its element's mean in the perfect cell. An initial-state shift has no hole, and is that of the depth of r²SCAN's 1s level, for the metals too. A shift with the hole comes from the cost in total energy of taking an electron from one atom's O 1s, In 3d, Ga 2p or Zn 2p shell and out of the cell, while the valence electrons relax, without spin, and the atoms and the other core electrons are held. That cost less the 1s level's depth is set against its mean over eight O, or two atoms of that metal, drawn at random from the perfect cell, and the difference is added to the initial-state shift. A defect's cell is aligned with the perfect one on the levels of the half of the atoms that lie furthest from the defect. The atoms described are any hydroxyl's O, the nearest metal to any H on metal and, where electrons are trapped, the nearby metal or pair of metals whose spheres gain most s electrons in r²SCAN. Beside an H, those must also match the metals that hold the electrons in our DFT code. If that leaves no O or no metal, the most changed one is added, which is that within 4 Å whose 1s level the defect moves most, up or down. In, Ga and Zn count as bonded to O within 2.65, 2.35 and 2.5 Å, and to H within 2.45, 2.2 and 2.25, and H to O within 1.3.", "film's_making": "The film is modelled by 8 cubic, periodic and stoichiometric cells of 171 atoms, with no surface and no hydrogen of their own. A learned potential cooled each from a melt, at 10 K/ps from 1,900 to 700 K, at no pressure. r²SCAN relaxed the cells to zero pressure, though a cube keeps a shear stress of about 1 GPa, and aged them: it put a vacancy (neutral, and +2) or a proton at each O, or a hydride beside each metal atom, relaxed, undid that and relaxed again, and kept any form that was over 0.04 eV lower with no O–O or metal–metal bond. A wider search can still find lower ones. A sputtered or ALD film isn't made so, and its structure may differ.", "known_errors": "An initial-state shift can have the wrong sign beside a defect: in our first 450 or so defects, r²SCAN's hole added 0.4 to 1.0 eV at a hydroxyl, and took 0.3 to 1.0 eV from a metal with trapped electrons, 0.2 ± 0.1 from a hydride's metal and 0.1 ± 0.2 from an O beside a vacancy. Beside a charged defect that was alone, with no free carriers, the shifts would be roughly 0.2 eV higher for each positive charge and lower for each negative one, which can be 100% of them, and that isn't added. The few drawn atoms leave the zero of the shifts with a hole unsure by about 0.04 eV, or 8% of a shift of 0.5 eV. In five defects' cells, a cutoff of 600 eV or four k-points moved r²SCAN's shifts by at most 0.01 eV, or 2% of their mean size. Between gases, such shifts were within about 5% of those of PySCF with all electrons, though each metal had only two or three gases. No larger cell was tried, and no second code has repeated a film.", "lab_check": "Against hydroxyls' measured O 1s shifts in eight crystalline hydroxides and oxyhydroxides, r²SCAN's were 14% (0.16 eV) off on average, mostly too small, which passes our bar of 25%. LAK's and HSE06's were 12% off. In amorphous InGaZnO₄, ZnGa₂O₄ and ZnAl₂O₄, seven separations of O 1s from a metal's line, less the same in that metal's own oxide, were 92% (0.23 eV) off in r²SCAN, which misses that bar, though the sources themselves scatter by 0.1 to 0.3 eV. The shifts of metal–metal bonds in GaSe and InSe had the right sign and were 33% too small, but are too few for a test. No shift at a vacancy or a hydride was checked.", "series": "XPS shifts: added H atoms in amorphous In–Ga–Zn oxide (In:Ga:Zn = 2:1:1)", "cell": {"name": "cell 2, site 107", "atoms_with_no_defect": "In36 Ga18 Zn18 O99", "side_Å": 13.01, "film's_density_g/cm³": 6.1}, "charge": "−1", "hydrogen_is": "a hydroxyl", "atoms_within_4_Å_of_the_defect_or_described_below,_by_their_numbers_in_this_cell,_xyz_in_Å": "H 171: 0.00 0.00 0.00; O 98: 0.73 0.64 0.03; Zn 64: 0.43 1.30 1.89; O 119: -1.23 -2.12 -0.26; O 116: -1.35 0.42 2.08; In 5: 2.34 -0.63 -0.85; O 107: 0.67 -1.38 -2.13; In 6: -1.39 -0.77 -2.17; O 92: 1.61 -2.19 0.37; O 82: -1.05 1.35 -2.37; O 154: -2.85 0.05 -0.67; In 10: 0.91 2.29 -1.63; In 17: -2.45 -1.25 1.27; In 30: -2.33 2.07 -0.64; O 118: -0.51 3.21 -0.21; O 168: 2.45 0.97 -2.16; In 31: 0.45 -3.23 -1.08; O 81: 1.45 0.27 3.24; In 4: 1.56 -1.81 2.68; O 80: 3.74 0.31 0.41; In 23: -0.31 -3.89 3.13", "about_this_form": ["In r²SCAN this form's highest filled level lies over the conduction edge or within 0.3 eV of it, so in a larger cell the band may take its electrons.", "Its H is bonded as at charge +1, and metals nearby trap the two further electrons. Except in Ga-rich films with no In, such forms nearly always lie over their site's form at +1 in HSE06, even with the Fermi level at the conduction edge."], "atoms": [{"line": "O 1s of atom 98", "is": "a hydroxyl's O", "neighbours_(and_how_many_O_each_metal_has)": "Zn at 1.99 Å (4 O), In at 2.23 Å (6 O), In at 2.35 Å (7 O); H at 0.969 Å", "from_the_defect_Å": 0.97, "in_the_perfect_film": "Zn at 1.90 Å (4 O), In at 2.09 Å (6 O), In at 2.15 Å (7 O)", "moved_from_there_Å": 0.2, "initial-state_shift_in_r²SCAN_eV": 0.98, "of_which_the_change_from_the_perfect_film_eV": 1.71, "shift_with_the_hole_eV": {"r²SCAN": 1.73, "LAK": 1.88, "HSE06": 1.73}}, {"line": "In 3d of atom 4", "is": "a metal with a share of the trapped electrons", "neighbours": "O at 2.16, 2.21, 2.22 and 2.34 Å; nearest metal In at 2.83 Å", "from_the_defect_Å": 3.59, "in_the_perfect_film": "O at 2.11, 2.11, 2.15, 2.18 and 2.24 Å; nearest metal Zn at 2.95 Å", "moved_from_there_Å": 0.3, "s_electrons_gained_in_r²SCAN": 0.16, "initial-state_shift_in_r²SCAN_eV": 0.03, "of_which_the_change_from_the_perfect_film_eV": -0.27, "shift_with_the_hole_eV": {"r²SCAN": -0.67, "LAK": -0.69, "HSE06": -0.74}}, {"line": "In 3d of atom 23", "is": "a metal with a share of the trapped electrons", "neighbours": "O at 2.16, 2.18, 2.19, 2.23 and 2.65 Å; nearest metal In at 2.83 Å", "from_the_defect_Å": 5.0, "in_the_perfect_film": "O at 2.06, 2.07, 2.07, 2.20 and 2.36 Å; nearest metal Zn at 2.92 Å", "moved_from_there_Å": 0.38, "s_electrons_gained_in_r²SCAN": 0.05, "initial-state_shift_in_r²SCAN_eV": -0.15, "of_which_the_change_from_the_perfect_film_eV": -0.25, "shift_with_the_hole_eV": {"r²SCAN": -0.78, "LAK": -0.82, "HSE06": -0.87}}], "other_atoms_within_4_Å": {"columns": "the atom (and its neighbours), its distance from the defect in Å, its initial-state shift in r²SCAN, and the change in that from the perfect film, in eV", "rows": ["Zn 64 (4 O) 2.33 0.08 0.32", "O 119 (In4) 2.46 -0.34 -0.21", "O 116 (InGaZn) 2.51 -0.20 0.01", "In 5 (6 O) 2.57 -0.07 0.21", "O 107 (In3Zn) 2.63 0.03 -0.18", "In 6 (6 O) 2.69 0.09 -0.05", "O 92 (In3Ga) 2.74 -0.09 -0.43", "O 82 (In3Ga) 2.92 0.37 0.15", "O 154 (In4) 2.93 -0.04 -0.11", "In 10 (7 O) 2.96 0.12 0.34", "In 17 (6 O, was 4 O) 3.04 -0.32 -0.52", "In 30 (5 O) 3.18 0.21 0.05", "O 118 (In3Ga) 3.26 -0.46 0.13", "O 168 (In2Ga) 3.41 0.05 0.23", "In 31 (6 O) 3.44 -0.18 -0.14", "O 81 (InZn3) 3.56 0.01 0.01", "O 80 (In2Zn) 3.77 -0.39 -0.06"]}, "initial-state_shifts_in_r²SCAN_of_the_cell's_98_O_other_than_a_hydroxyl's": {"mean_change_from_the_perfect_film_of_the_10_within_4_Å_eV": -0.05, "greatest_eV": {"here": 1.2, "at_the_same_sites_in_the_perfect_film": 1.22}, "number_over_+0.8_eV": {"here": 1, "at_the_same_sites_in_the_perfect_film": 1}}, "rough_addition_to_the_shifts_beside_the_defect_if_it_were_alone,_with_no_background_or_free_carriers,_as_a_point_charge_in_the_film's_calculated_static_permittivity_eV": -0.19, "mean_seconds_for_one_hole_on_16_vCPUs,_with_the_last_two_starting_from_r²SCAN's_orbitals": {"the start in PBEsol": 251, "r²SCAN": 455, "LAK": 574, "HSE06": 2763}, "run_times": ["r²SCAN ground state, with core levels and field gradients, in VASP, 2 runs (171 to 172 atoms): 453 to 487 s each on 16 vCPUs (AMD EPYC).", "single points with a core hole in r²SCAN, then LAK, then HSE06, in VASP, 3 runs (172 atoms): 3,275 to 4,626 s each on 16 vCPUs (AMD EPYC, Intel Xeon).", "LAK ground state, with core levels and field gradients, in VASP (172 atoms): 829 s on 16 vCPUs (Intel Xeon).", "HSE06 ground state, with core levels and field gradients, in VASP (172 atoms): 4,032 s on 16 vCPUs (AMD EPYC)."]}